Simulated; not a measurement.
{"formula": "Ca3Ag8Sn", "space_group": "R3m", "property": "Bader charges", "method": {"name": "r²SCAN, with Bader's analysis of the density", "program": "our DFT code", "known_error": "In our tests on over 100 crystals, our DFT code's and VASP's mean charges of an element differed by 0.01 e in the median, and by about 0.3 e at most, in perchlorates, where our DFT code's match a calculation with all the electrons."}, "notes": ["Sites are numbered by element in the order of the structure's list, and are given only where an element's atoms differ by 0.05 e or more.", "A Bader charge is not an oxidation state: in a salt it's usually smaller, and in an alloy it also counts how the atoms share the space.", "Our own script averages the atoms' charges, and gives any maximum of the density on a bond between two like atoms of a non-metal or metalloid to those atoms.", "Electrons between the atoms, as in an electride, count as an atom's unless the density has a maximum there.", "The values leave out spin–orbit coupling."], "structure": {"cell": {"a": 5.61, "c": 28.156}, "sites": [["Ca", "3a", 0, 0, 0], ["Ca", "3a", 0, 0, 0.1288], ["Ca", "3a", 0, 0, 0.5156], ["Ag", "3a", 0, 0, 0.319], ["Ag", "3a", 0, 0, 0.8188], ["Ag", "9b", 0.1662, 0.8338, 0.4028], ["Ag", "9b", 0.1679, 0.8321, 0.9012], ["Sn", "3a", 0, 0, 0.6356]], "relaxed_in": "r²SCAN", "starting_structure": "a calculated one from the Alexandria database"}, "values": {"mean_charges_e": {"Ca": 1.38, "Ag": -0.46, "Sn": -0.43}, "charges_of_unlike_sites_e": {"Ag1": -0.29, "Ag2": -0.59, "Ag3": -0.51, "Ag4": -0.44}, "mean_basin_volumes_Å3": {"Ca": 14.8, "Ag": 22.7, "Sn": 29.8}}, "ground_state": {"method": "r²SCAN", "program": "our DFT code", "energy_above_hull_meV_per_atom": 66, "magnetic_order": "none"}, "run_times": {"this_property": ["Our DFT code, r²SCAN single point with Bader charges (12 atoms, 392 k-points): 50 s on 4 vCPUs (AMD EPYC)."]}}